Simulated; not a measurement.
{"formula": "Bi4FeS7", "space_group": "C2/m", "property": "altermagnetism and spin splitting", "method": {"name": "r²SCAN", "program": "dft", "known_error": "Its classing of a given order agreed with a second analysis for all 137 antiferromagnets in our tests, so it is as sure as the calculated order and structure."}, "notes": ["The values leave out spin–orbit coupling.", "The remaining notes are on the crystal's structure and ground state.", "r²SCAN's large moments can open a gap in a chalcogenide or pnictide of Fe, Co or Ni that is really a metal, as FeSe is, though a real gap may also be over twice as wide.", "r²SCAN can choose the wrong magnetic order, or give one to a crystal that really has none."], "structure": {"cell": {"a": 12.749, "b": 3.984, "c": 11.937, "beta": 104.32}, "sites": [["Bi", "4i", 0.1203, 0, 0.4234], ["Bi", "4i", 0.3175, 0, 0.1562], ["Fe", "2a", 0, 0, 0], ["S", "2d", 0, 0.5, 0.5], ["S", "4i", 0.0306, 0, 0.8102], ["S", "4i", 0.2535, 0, 0.6396], ["S", "4i", 0.3535, 0, 0.9505]], "relaxed_in": "r²SCAN", "starting_structure": "a measured one from the Crystallography Open Database"}, "values": {"is_altermagnet": false, "largest_spin_moment_within_a_sphere_μB": 3.38}, "measured": ["Measured: ordered moment 4.39 μB (monoclinic C2/m, for Fe, 6 K, neutron powder diffraction)."], "ground_state": {"method": "r²SCAN", "program": "dft", "energy_above_hull_meV_per_atom": 31, "magnetic_order": "antiferromagnetic"}, "notes_on_the_results": {"notes": ["In the calculated order, spins are parallel out to 3.98 Å, and opposed in all of the Fe–Fe pairs at 6.68 Å and in none at 7.97 Å. The real crystal's pattern can be another.", "It isn't an altermagnet, since a translation takes one spin's atoms to the other's, which makes the two spins' bands the same at every k-point. None of the orders that were searched is one."]}}